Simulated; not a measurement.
{"molecule": "Si(NC4H8)", "what": "The cross section and rate for the ionisation of (pyrrolidino)silicon by electrons, with its polarisability, in the gas", "formula": "C4H8NSi", "ligands": {"NC4H8": "pyrrolidino"}, "about": "Each species is calculated as one molecule in vacuum, in its lowest form found. Molecules are chosen to fill series, and some have never been made.", "series": ["The ions of SiX, in the gas", "The ions of SiMeₙ(NC4H8), in the gas"], "method": {"structure": "The lowest form found of the neutral, a doublet, from starts that the learned potential OrbMol-v2 proposed. It was relaxed in ωB97X-D3(BJ), in PySCF.", "cross_section": "The binary-encounter-Bethe (BEB) model of Kim and Rudd (Phys. Rev. A 50, 3954), a formula with no fitted constant, on the binding and kinetic energies of Hartree–Fock orbitals from PySCF 2.15.1. Those are in def2-TZVP. The level with the largest share (96%) of the orbital that ωB97X-D3(BJ)'s ion lacks is moved to ωB97M-V's vertical ionisation energy, as is any that lies above that, and the others keep Hartree–Fock's energies, which are often too deep. The rates depend strongly on those levels, so they're rougher than the peak. It's the total over all the ions that a collision gives, but leaves out excitation followed by autoionisation. Orbitals of like energies are listed together. Atoms beyond Ne have that basis uncontracted, and SBKJC core potentials, after Huo and Kim (Chem. Phys. Lett. 319, 576). Ionisation from those cores is left out.", "on_G₀W₀'s_levels": "The same sum, on ωB97X-D3(BJ)'s orbitals in that basis, with their binding energies from PySCF's G₀W₀ (density-fitted, by analytic continuation), and with no level moved. Each estimates a band of the photoelectron spectrum, without spin–orbit coupling, though beyond about 20 eV a real band often breaks up into satellites. Levels that DFT puts deeper than 40 eV only keep DFT's energies, and are marked so. A level's make-up is Löwdin's, in the free atoms' orbitals. Each spin has levels of its own, which only roughly stand for the ion's multiplets.", "dipole_and_polarisability": "ωB97M-V without its VV10 term, in PySCF, with all electrons in x2c-TZVPPall and diffuse functions. The polarisability is the electronic part alone, from the dipole in small static fields."}, "checks_against_measurements": ["On 13 measured peak cross sections of main-group molecules (etchants, CO2 and halides of Si, Ga, Ge and Sn), BEB on Hartree–Fock's levels is off by a mean of 1.54 Å² (20.6%), and it misses the limits that were set beforehand (20% in values, 50% in their differences, and 85% of those with the right sign). Its mean signed error is -9.8%, and its largest is 3.71 Å². Its differences between related molecules are 38% off, and 10 of the 11 that are clearly not zero have the right sign. On those 13, BEB on G₀W₀'s levels is off by 22.7%, and misses the limits too. On 7 more (alcohols, oxides of nitrogen and C2H2), which are too few to judge, the two are off by 12.5% and 20.6%, or 16.1% and 19.5% with a rough value for SiMe4.", "The rates, and the cross sections away from the peak, aren't checked.", "On 240 measured photoelectron bands up to 20 eV, of 50 small closed-shell molecules with no metal (matched in order), G₀W₀ is off by a mean of 0.24 eV (1.6%) and at most 1.0 eV, which passes the limit of 3% that was set beforehand. On 58 measured first bands of closed shells, many with heavy atoms, G₀W₀ is off by a mean of 0.15 eV (1.3%) and at most 0.5 eV, which passes the limit of 3% that was set beforehand. Radicals' aren't checked.", "On 16 measured polarisabilities (of hydrides, halides, three metallocenes and OsO4), ωB97M-V is off by a mean of 0.31 Å³ (3.6%), which passes the limit of 6% that was set beforehand, as do its trends. It had no case like this one, so this counts as unchecked."], "vertical_ionisation_energy_eV": {"ωB97M-V": 6.2, "PBE0-D3(BJ)": 6.46, "r²SCAN-D4": 6.5, "B2GP-PLYP-D3(BJ)": 6.3, "CCSD(T)": 6.36}, "Hartree–Fock_orbitals_[binding_eV,kinetic_eV,electrons]": [[7.0, 13.4, 1, "moved to the ionisation energy"], [10.0, 17.2, 1], [10.2, 36.8, 1], [10.4, 38.7, 1], [11.2, 23.5, 1], [12.7, 30.6, 2], [13.3, 34.4, 3], [13.5, 34.5, 1], [14.5, 31.5, 1], [14.5, 36.7, 2], [14.8, 28.1, 1], [15.9, 29.7, 2], [16.4, 29.4, 2], [18.0, 24.6, 2], [19.1, 28.0, 2], [21.6, 35.7, 2], [22.4, 36.6, 2], [26.8, 37.7, 2], [28.0, 39.7, 2], [33.4, 43.8, 2], [306.0, 436.0, 8], [423.4, 601.9, 2]], "BEB_cross_section_Å²": {"8 eV": 0.627, "10 eV": 1.22, "12 eV": 2.09, "15 eV": 3.73, "20 eV": 6.96, "30 eV": 11.6, "50 eV": 15.2, "70 eV": 15.7, "100 eV": 15.0, "200 eV": 11.6, "500 eV": 6.71, "1000 eV": 4.04}, "its_peak": {"eV": 68, "Å²": 15.7}, "BEB_rate_coefficient_for_Maxwellian_electrons_m³_per_s": {"kT = 2 eV": {"value": 1.6e-15, "with_the_methods'_highest_and_lowest_ionisation_energies": [1.3e-15, 1.6e-15]}, "kT = 3 eV": {"value": 7.1e-15, "with_the_methods'_highest_and_lowest_ionisation_energies": [6.3e-15, 7.1e-15]}, "kT = 5 eV": {"value": 3.1e-14, "with_the_methods'_highest_and_lowest_ionisation_energies": [2.9e-14, 3.1e-14]}, "kT = 10 eV": {"value": 1.3e-13, "with_the_methods'_highest_and_lowest_ionisation_energies": [1.2e-13, 1.3e-13]}}, "on_G₀W₀'s_levels": {"G₀W₀_levels_[binding_eV,kinetic_eV,electrons,make-up]": [[6.6, 13.9, 1, "95% Si 3p"], [9.5, 37.9, 2, "61% N 2p"], [9.9, 21.6, 1, "50% Si 3s, 26% Si 3p"], [10.7, 25.4, 1, "42% Si 3s, 24% Si 3p"], [12.1, 31.1, 2, "52% C 2p, 47% H 1s"], [12.5, 35.2, 4, "78% C 2p"], [13.6, 36.8, 2, "48% C 2p, 24% H 1s"], [13.7, 29.5, 2, "48% C 2p, 25% H 1s"], [14.7, 30.0, 2, "56% C 2p"], [15.3, 30.6, 2, "56% C 2p, 26% H 1s"], [16.7, 25.1, 2, "62% C 2p, 22% H 1s"], [17.5, 28.1, 2, "39% C 2p, 24% N 2p"], [19.5, 36.8, 2, "30% C 2s, 29% C 2p"], [19.9, 37.4, 1, "24% C 2p, 24% C 2s"], [20.0, 36.7, 1, "24% C 2s, 23% C 2p"], [23.5, 38.7, 2, "53% C 2s, 22% H 1s"], [24.3, 40.8, 2, "44% C 2s, 20% C 2p"], [28.4, 44.2, 2, "37% N 2s, 31% C 2s"], [280.1, 435.5, 8, "99% C 1s", "DFT's"], [392.3, 601.4, 2, "100% N 1s", "DFT's"]], "BEB_cross_section_Å²": {"8 eV": 0.415, "10 eV": 1.02, "12 eV": 1.97, "15 eV": 3.99, "20 eV": 7.71, "30 eV": 12.9, "50 eV": 16.7, "70 eV": 17.2, "100 eV": 16.4, "200 eV": 12.7, "500 eV": 7.27, "1000 eV": 4.37}, "its_peak": {"eV": 67, "Å²": 17.2}, "BEB_rate_coefficient_for_Maxwellian_electrons_m³_per_s": {"kT = 2 eV": 1.3e-15, "kT = 3 eV": 6.8e-15, "kT = 5 eV": 3.2e-14, "kT = 10 eV": 1.4e-13}, "agreement": "Its first level, at 6.59 eV, is 6% above ωB97M-V's vertical ionisation energy. Its peak is 10% above that on Hartree–Fock's levels, and its rate at kT = 3 eV is 5% below theirs."}, "in_ωB97M-V": {"dipole_moment_D": 2.48, "mean_polarisability_Å³": 14.0}, "atoms_in_ωB97X-D3(BJ)_Å": "Si 0.000 0.000 0.000; C 0.451 -3.851 0.137; C 0.979 -3.438 1.535; C 1.500 -2.001 1.345; N 0.774 -1.503 0.173; C 0.738 -2.634 -0.759; H -0.632 -4.044 0.176; H 0.933 -4.762 -0.247; H 0.166 -3.454 2.276; H 1.770 -4.108 1.903; H 1.333 -1.345 2.211; H 2.583 -2.010 1.126; H 1.725 -2.737 -1.246; H -0.013 -2.467 -1.543", "run_times": ["ωB97X-D3(BJ) relaxations of a neutral species, with its vibrations, and its single points in four functionals and with spin–orbit coupling, and its ions at that structure, its Hartree–Fock orbitals and its dipole in small fields, in PySCF (14 atoms): 820 s on 8 vCPUs (Intel Xeon).", "ωB97X-D3(BJ) single points of a neutral and its cation, with the neutral's Hartree–Fock orbitals and G0W0 levels, in PySCF (14 atoms): 65 s on 4 vCPUs (AMD EPYC)."]}